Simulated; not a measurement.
{"what": "the Hf 4f, In 3d and O 1s XPS lines at a defect", "defect": "a vacancy of O", "place": "0.0 Å into the amorphous HfO₂ from interface 1, amorphous In₂O₃ under amorphous HfO₂", "stack": "amorphous HfO₂ on amorphous In₂O₃", "series": ["XPS lines: the O vacancy in a stack of amorphous HfO₂ on amorphous In₂O₃, by its depth at interface 1, amorphous In₂O₃ under amorphous HfO₂"], "model": "The clean cell has 250 atoms and is 11.0 × 11.0 Å in the plane. It repeats 14 Å of amorphous In₂O₃ and 12 Å of amorphous HfO₂, with no vacuum. The periodic stack has 14 Å of amorphous In₂O₃ and 12 Å of amorphous HfO₂, with two abrupt interfaces and no hydrogen. Both glasses were melted and quenched together, with walls to keep their cations from mixing, on the learned potential NEP89, and then annealed on the learned potential PET-MAD, while a restraint kept the layers from polarising along the normal. This one was chosen from 8 that r²SCAN relaxed, by their energies, gaps, built-in fields and odd coordinations. r²SCAN aged it by keeping whichever of 420 local disturbances lowered it without ordering the glass further, and relaxed its atoms and its period at a fixed area. It is one model of many possible local structures.", "method": "XPS binding energies by ΔSCF in VASP 6.6.1, with plane waves to 420 eV and PAW potentials, in the screened hybrid HSE06, the meta-GGA r²SCAN and the GGA PBEsol, each self-consistent. A binding energy is the total energy with one core electron taken from one atom, less the ground state's, with the atoms held. The valence electrons relax about the hole. The hole is spherical and has no spin, and the other core electrons are frozen, so there are no multiplets, spin–orbit splittings, satellites or widths. The structures were relaxed beforehand in our DFT code's HSE06. The runs have the one k-point (¼, ¼, ¼). The electron leaves the cell, and the hole's periodic images are removed by this study's own solution of Komsa and Pasquarello's model, with the layers' calculated optical permittivities. That leaves a lone hole at its nearest interface, with the thick layer on each side going on for ever, and with any layer of under 8.5 Å between them as it is. No layer has free carriers. The defect has the lowest form that a search found near its site, from starts that were built by rule or proposed by learned potentials. It's named as it was built, and its bonds show what it became. Only a few of the added and near atoms have a hole. Most near ones were picked for a bond to an added atom or for the largest change of their potential in our DFT code, so they aren't typical. Each charge has the spin that a search for lower electronic states found in our DFT code, and keeps it with the hole. Of the charges that stayed at the defect, those given are up to three that HSE06 has lowest as the Fermi level crosses the upper half of the gap of amorphous In₂O₃, with the one at its top, and the neutral one of a bare O vacancy. None under −4 was tried, and those over +4 only for some impurities and added protons. The defect's own images are removed by that model too, with static permittivities, and its cell is lined up with the clean stack at the far atoms. The PAW files are Hf_sv_GW, In_d and O. VASP's warning from BRMIX comes once, as a charged cell's run starts from neutral atoms' densities, and is harmless there. Where mixing didn't settle, a run went on by direct minimisation, and any error from FEXCP is that first try's.", "known_errors": "Against measurements, this study's HSE06 values (r²SCAN's at metals) were off on average by 0.32 eV (28.4%) in 55 shifts of atoms at interfaces or defects (with the right sign in 50 of the 51 of 0.3 eV or more), 0.33 eV (12.1%) in 16 shifts between layers (with the right sign in 16 of the 16 of 0.3 eV or more) and 0.42 eV (42% of a typical shift of 1 eV) in 38 lines counted from another element's or from a metal's Fermi level. Our marks are 25% with nine right signs in ten for each of the first two groups, and 0.5 eV for the third. By those, the first misses. Without GeO₂'s values, whose miss led us to change Ge's PAW file, the first group was 0.29 eV (26.6%) off, and the first misses. 49 more measured values have no calculated one. A measured peak's assignment to a bonding is itself often inferred, and some were measured on another shell, as Ga's and Ge's 3d. Of the shifts in the first two groups, In's 2 were 0.20 eV (41%) off, too small; O's 12 were 0.50 eV (32.1%) off. As a test of the frozen core, HSE06's shifts between gas molecules were set against all-electron ΔSCF in PySCF: Hf 4f was, on average over 3 shifts, 0.29 eV (21%) too large; In 3d was, in one shift, within 0.01 eV (1%); O 1s was, on average over 15 shifts, 0.02 eV (1%) off. In r²SCAN, a cell of twice the area moved six shifts in three clean stacks by up to 0.04 eV (4% of a shift of 1 eV), and a 4 × 4 mesh of k-points by up to 0.01. A shift between two layers includes this model's interface dipole. Its error can only be judged from the band offsets, which have the functional's own error too. Over this study's defects the size checks average 0.02, 0.03 and 0.07 eV at charges 0, ±1 and ±2 (about 9, 3 and 6% of the initial-state changes), though far-reaching forms have none. At ±3 and ±4, where few have one, the correction for the defect's images averages 0.4 eV (25%). No higher charge has one, so those are the least sure. ", "notes": ["With the defect in charge +2, 10 bonds beyond the defect's own atoms have formed or broken, so the changes include a rearrangement of the stack."], "conventions": "A shift is positive where the binding energy is higher, and counts from a layer's mean line in the clean stack: Hf 4f from that of the amorphous HfO₂ and In 3d and O 1s from that of the amorphous In₂O₃. A mean line is that of the layer's regular inner atoms, with their mean initial state and the mean screening of up to three of them. A shift's initial-state part is that of the core's Kohn–Sham level in the ground state, and its final-state part is the rest, which comes from how the hole is screened. Each binding energy is calculated as a difference from the same line in a gas, and put on an absolute scale by the measured O 1s at 539.9 eV in H₂O (as given in Huang, J. Chem. Theory Comput., 20, 7990, 2024). A shift uses no measured value. The valence edge of amorphous In₂O₃ is its bulk's, at the layer's middle in the clean stack, in each functional's own bands, and a crystal's includes spin–orbit coupling. Its distance from this cell's last filled level is our DFT code's, with r²SCAN's for PBEsol. A measurement from the Fermi level is higher by that level's height over the edge. An IAO charge is an atom's charge in our DFT code's intrinsic atomic orbitals, in HSE06, without the hole. Atoms keep their numbers in the clean stack. A depth counts from the plane that divides two layers, which an interface's own atoms can lie on either side of. Interface 1 is amorphous In₂O₃ under amorphous HfO₂. Interface 2 is amorphous In₂O₃ over amorphous HfO₂. Added atoms follow the last. A change is an atom's binding energy with the defect, less its own in the clean stack. Places in Å count from the defect's centre, with z across the layers. In the model of the images the defect is three Gaussian charges of either sign, at that centre and 4 Å above and below it, which add up to its own and are fitted to the far atoms' levels.", "mean_lines_of_the_clean_stack": [{"line": "In 3d", "layer": "amorphous In₂O₃", "inner_atoms": 30, "of_which_a_hole_counts_in_the_mean": 3, "shift_eV": "the zero", "In 3d binding energy from the valence edge of amorphous In₂O₃, less that of gaseous InCl₃ from the vacuum, eV": {"HSE06": -11.24, "r²SCAN": -10.57, "PBEsol": -10.33}, "standard_deviation_of_their_initial_state_shifts_in_PBEsol_eV": 0.19, "slope_of_the_layer's_initial_state_shifts_along_z_in_PBEsol_eV_per_nm": -0.18, "part of the line that is screening by the other layers, in the continuum model, eV": 0.0}, {"line": "O 1s", "layer": "amorphous In₂O₃", "inner_atoms": 43, "of_which_a_hole_counts_in_the_mean": 3, "shift_eV": "the zero", "O 1s binding energy from the valence edge of amorphous In₂O₃, eV": {"HSE06": 527.44, "r²SCAN": 528.15, "PBEsol": 528.51}, "standard_deviation_of_their_initial_state_shifts_in_PBEsol_eV": 0.33, "slope_of_the_layer's_initial_state_shifts_along_z_in_PBEsol_eV_per_nm": -0.18, "part of the line that is screening by the other layers, in the continuum model, eV": 0.0}, {"line": "Hf 4f", "layer": "amorphous HfO₂", "inner_atoms": 21, "of_which_a_hole_counts_in_the_mean": 3, "shift_eV": "the zero", "Hf 4f binding energy from the valence edge of amorphous In₂O₃, less that of gaseous HfF₄ from the vacuum, eV": {"HSE06": -11.4, "r²SCAN": -10.61, "PBEsol": -10.35}, "standard_deviation_of_their_initial_state_shifts_in_PBEsol_eV": 0.19, "slope_of_the_layer's_initial_state_shifts_along_z_in_PBEsol_eV_per_nm": 0.0, "part of the line that is screening by the other layers, in the continuum model, eV": 0.0}, {"line": "O 1s", "layer": "amorphous HfO₂", "inner_atoms": 40, "of_which_a_hole_counts_in_the_mean": 3, "shift_eV": {"HSE06": 0.18, "r²SCAN": 0.19, "PBEsol": 0.23}, "O 1s binding energy from the valence edge of amorphous In₂O₃, eV": {"HSE06": 527.63, "r²SCAN": 528.35, "PBEsol": 528.74}, "standard_deviation_of_their_initial_state_shifts_in_PBEsol_eV": 0.23, "slope_of_the_layer's_initial_state_shifts_along_z_in_PBEsol_eV_per_nm": 0.0, "part of the line that is screening by the other layers, in the continuum model, eV": 0.0}], "the_same_atoms_in_the_clean_stack": [{"atom": "Hf139", "place": "0.6 Å into the amorphous HfO₂ from interface 1", "bonds_angstrom": {"O197": 2.016, "O237": 2.072, "O107": 2.103, "O113": 2.15, "O243": 2.191, "O224": 2.245}, "iao_charge": 1.65, "Hf 4f shift, eV": {"HSE06": -0.08, "r²SCAN": -0.1, "PBEsol": -0.09}, "parts_of_PBEsol's_shift_eV": {"initial_state": -0.04, "final_state": -0.05}}, {"atom": "In21", "place": "2.2 Å into the amorphous In₂O₃ from interface 1", "bonds_angstrom": {"O220": 2.128, "O225": 2.138, "O130": 2.149, "O104": 2.187, "O89": 2.208, "O113": 2.329}, "iao_charge": 1.2, "In 3d shift, eV": {"HSE06": -0.54, "r²SCAN": -0.51, "PBEsol": -0.45}, "parts_of_PBEsol's_shift_eV": {"initial_state": -0.48, "final_state": 0.03}}, {"atom": "O250", "place": "0.4 Å into the amorphous HfO₂ from interface 1", "bonds_angstrom": {"In29": 2.067, "Hf141": 2.09, "Hf142": 2.153}, "bond_angles_degrees": [109, 110, 137], "iao_charge": -0.79, "O 1s shift, eV": {"HSE06": -0.24, "r²SCAN": -0.23, "PBEsol": -0.17}, "parts_of_PBEsol's_shift_eV": {"initial_state": -0.41, "final_state": 0.24}}, {"atom": "O243", "place": "2.2 Å into the amorphous HfO₂ from interface 1", "bonds_angstrom": {"Hf149": 2.01, "Hf156": 2.074, "Hf139": 2.191}, "bond_angles_degrees": [107, 114, 121], "iao_charge": -0.78, "O 1s shift, eV": {"HSE06": -0.19, "r²SCAN": -0.17, "PBEsol": -0.14}, "parts_of_PBEsol's_shift_eV": {"initial_state": -0.64, "final_state": 0.5}}], "with_the_defect": [{"charge": "+2", "net_spin_moment_mu_B": 0, "place": "at interface 1", "new_bonds_angstrom": {"In2–O216": 2.33, "In8–O64": 2.36, "In13–O174": 2.42, "In17–O57": 2.35, "In38–O126": 2.24, "In38–O225": 2.36, "Hf139–O250": 2.6}, "broken_bonds_angstrom": {"In2–O79": 3.05, "In8–O239": 2.99, "In17–O126": 2.84, "In46–O225": 3.38}, "atoms_with_a_hole": [{"atom": "Hf139", "which": "2.4 Å from the defect's centre", "place": "0.6 Å into the amorphous HfO₂ from interface 1", "bonds_angstrom": {"O197": 2.011, "O107": 2.041, "O243": 2.085, "O224": 2.11, "O237": 2.112, "O250": 2.603}, "iao_charge": 1.62, "Hf 4f shift, eV": {"HSE06": 0.49, "r²SCAN": 0.43, "PBEsol": 0.39}, "parts_of_PBEsol's_shift_eV": {"initial_state": 0.47, "final_state": -0.08}, "change_eV": {"HSE06": 0.57, "r²SCAN": 0.53, "PBEsol": 0.49}, "parts_of_PBEsol's_change_eV": {"initial_state": 0.51, "final_state": -0.02}}, {"atom": "In21", "which": "2.6 Å from the defect's centre", "place": "2.4 Å into the amorphous In₂O₃ from interface 1", "bonds_angstrom": {"O220": 2.068, "O104": 2.074, "O225": 2.087, "O130": 2.14, "O89": 2.177}, "iao_charge": 1.2, "In 3d shift, eV": {"HSE06": -0.02, "r²SCAN": -0.04, "PBEsol": 0.02}, "parts_of_PBEsol's_shift_eV": {"initial_state": 0.01, "final_state": 0.01}, "change_eV": {"HSE06": 0.52, "r²SCAN": 0.47, "PBEsol": 0.47}, "parts_of_PBEsol's_change_eV": {"initial_state": 0.49, "final_state": -0.02}}, {"atom": "O250", "which": "2.3 Å from the defect's centre", "place": "0.4 Å into the amorphous HfO₂ from interface 1", "bonds_angstrom": {"Hf142": 2.145, "In29": 2.177, "Hf141": 2.263, "Hf139": 2.603}, "iao_charge": -0.82, "O 1s shift, eV": {"HSE06": 0.47, "r²SCAN": 0.45, "PBEsol": 0.46}, "parts_of_PBEsol's_shift_eV": {"initial_state": 0.34, "final_state": 0.12}, "change_eV": {"HSE06": 0.71, "r²SCAN": 0.67, "PBEsol": 0.62}, "parts_of_PBEsol's_change_eV": {"initial_state": 0.75, "final_state": -0.13}}, {"atom": "O243", "which": "1.9 Å from the defect's centre", "place": "1.6 Å into the amorphous HfO₂ from interface 1", "bonds_angstrom": {"Hf156": 2.064, "Hf139": 2.085, "Hf149": 2.398}, "bond_angles_degrees": [104, 107, 142], "iao_charge": -0.82, "O 1s shift, eV": {"HSE06": 0.73, "r²SCAN": 0.72, "PBEsol": 0.66}, "parts_of_PBEsol's_shift_eV": {"initial_state": 0.34, "final_state": 0.32}, "change_eV": {"HSE06": 0.92, "r²SCAN": 0.89, "PBEsol": 0.8}, "parts_of_PBEsol's_change_eV": {"initial_state": 0.98, "final_state": -0.18}}], "near_atoms_angstrom": {"O243": [-0.51, 0.92, 1.61], "O89": [0.26, -1.87, -0.74], "Hf156": [-1.7, -0.76, 1.39], "O250": [2.29, 0.1, 0.38], "Hf139": [0.74, 2.19, 0.54], "Hf142": [1.49, -1.84, 0.83], "In21": [-0.37, -0.67, -2.44], "O55": [-0.33, -2.21, 1.9], "O130": [1.71, -0.16, -2.52], "O220": [-0.41, 1.37, -2.8], "O237": [-0.75, 3.1, -0.65], "O203": [-3.25, 0.22, 0.45], "O245": [1.83, -0.82, 2.63], "O126": [-2.35, -2.37, 0.29], "O107": [1.95, 2.66, -1.04], "O225": [-2.09, -1.82, -2.22], "In29": [3.53, -0.09, -1.4]}, "PBEsol's initial-state changes of the near atoms' lines, with no hole, eV": {"O243 1s": 0.98, "O89 1s": 0.58, "Hf156 4f": 0.47, "O250 1s": 0.75, "Hf139 4f": 0.51, "Hf142 4f": 0.0, "In21 3d": 0.49, "O55 1s": 0.32, "O130 1s": 0.38, "O220 1s": 0.64, "O237 1s": 0.3, "O203 1s": 0.38, "O245 1s": 0.42, "O126 1s": 0.2, "O107 1s": 0.44, "O225 1s": 0.11, "In29 3d": 0.48}}], "agreement_of_the_functionals_on_the_changes": {"margin": 0.1, "all methods": {"on_each_atom's_sign": {"agree": 4, "disagree": 0}, "on_each_pair's_order": {"agree": 5, "disagree": 0, "too_close_to_tell": 1}}, "r²SCAN against HSE06": {"on_each_atom's_sign": {"agree": 4, "disagree": 0}, "on_each_pair's_order": {"agree": 5, "disagree": 0, "too_close_to_tell": 1}, "mean_difference": -0.04, "mean_absolute_difference_as_percent_of_the_mean_size": 5.9, "mean_absolute_difference_in_changes_between_atoms_as_percent_of_their_mean_size": 4.5}, "PBEsol against HSE06": {"on_each_atom's_sign": {"agree": 4, "disagree": 0}, "on_each_pair's_order": {"agree": 5, "disagree": 0, "too_close_to_tell": 1}, "mean_difference": -0.085, "mean_absolute_difference_as_percent_of_the_mean_size": 12.5, "mean_absolute_difference_in_changes_between_atoms_as_percent_of_their_mean_size": 16.4}}, "median minutes for one hole on 32 CPUs, with each functional starting from the last one's orbitals": {"PBEsol": 7.4, "r²SCAN": 6.2, "HSE06": 49.5}, "run_times": ["single points of the ground state in VASP, in PBEsol, then r²SCAN, then HSE06, 2 runs (249 to 250 atoms): 4,957 to 5,083 s each on 32 vCPUs (AMD EPYC, Intel Xeon).", "single points with a core hole in VASP, in PBEsol, then r²SCAN, then HSE06, 20 runs (249 to 250 atoms): 2,867 to 7,631 s each on 32 vCPUs (AMD EPYC, Intel Xeon)."]}